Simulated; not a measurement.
{"formula": "MgS2", "space_group": "Pa-3", "property": "band gap", "method": {"name": "HSE06, without phonons or spin–orbit coupling, but for the values that name the coupling", "program": "dft", "known_error": "In our tests on 150 semiconductors to which it gave 1 to 4 eV, HSE06 missed the measured gap by 0.3 eV on average, and was up to about 1 eV too narrow in ionic ones."}, "notes": ["HSE06's band edges were sought on its k-mesh, at points where the ground state's bands lie at or near their edges, and where its own levels pointed to a narrower gap. So a place that symmetry doesn't fix is usually taken from those bands, and is only rough.", "Coordinates of k are in the reciprocal axes of the conventional cell."], "values": {"band_gap_eV": 3.53, "gap_type": "indirect", "valence_top_at": "Γ", "conduction_bottom_at": "near k = (0.26, 0.26, 0.26)", "least_direct_gap_eV": 3.79, "least_direct_gap_at": "Γ", "band_gap_with_spin_orbit_eV": 3.53}, "structure": {"cell": {"a": 6.108}, "sites": [["Mg", "4a", 0, 0, 0], ["S", "8c", 0.4011, 0.4011, 0.4011]], "relaxed_in": "r²SCAN", "starting_structure": "a calculated one from the Alexandria database"}, "ground_state": {"method": "r²SCAN", "program": "dft", "energy_above_hull_meV_per_atom": 5, "band_gap_eV": 2.81, "magnetic_order": "none"}, "notes_on_the_results": {"notes": ["Spin–orbit coupling doesn't change the gap in r²SCAN on this structure, and so is taken not to change HSE06's."]}, "run_times": {"this_property": ["HSE06 single point with band energies (12 atoms, 54 k-points, bands at 3 k-points): 17 s on 16 vCPUs (AMD EPYC).", "r²SCAN+SOC single point with band energies (12 atoms, 54 k-points, with a search for the band edges over many further k-points): 7 s on 16 vCPUs (AMD EPYC).", "Together these used 6.4 vCPU-minutes.", "Of these, the runs added for a study of the band edges with spin–orbit coupling (methods run: r²SCAN+SOC) used 1.9 vCPU-minutes.", "A calculation may also rest on runs that weren't added for it."]}}